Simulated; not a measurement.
{"formula": "NiSn2F6", "space_group": "C2/c", "property": "band gap and magnetic moments under pressure", "method": {"name": "r²SCAN+U (U = 2.4 eV on Ni), from cells of slightly less and more volume with the shape and atoms relaxed, at 0 K", "program": "dft", "known_error": "In our tests of r²SCAN on nine mostly stiff crystals without moments, the gap's dE/d ln V was on average 1.0 eV from the measured one and its dE/dP 7 meV per GPa, though a soft crystal's error per GPa can be many times that, and those tests say nothing of a magnet's slopes."}, "notes": ["The slopes leave out spin–orbit coupling, which can change them.", "The remaining notes are on the crystal's structure and ground state.", "In our tests on five chlorides and bromides, the gap in r²SCAN with a U was up to 1.5 eV too narrow. We have tested no fluoride, whose gap may be several eV too narrow.", "r²SCAN+U can choose the wrong magnetic order, or give one to a crystal that really has none."], "caution": "Some of these results are doubtful; see the notes after them.", "values": {"gap_slope_with_pressure_meV_per_GPa": -81.2, "gap_slope_with_log_volume_eV": 2.6, "least_direct_gap_slope_with_log_volume_eV": 2.83, "log_moment_slope_with_log_volume": 0.0, "hydrostatic_bulk_modulus_GPa": 32.1}, "structure": {"cell": {"a": 9.562, "b": 11.498, "c": 5.409, "beta": 105.03}, "sites": [["Ni", "4e", 0, 0.0676, 0.25], ["Sn", "8f", 0.157, 0.3727, 0.1206], ["F", "8f", 0.0957, 0.389, 0.4669], ["F", "8f", 0.118, 0.0561, 0.6174], ["F", "8f", 0.1282, 0.1933, 0.175]], "relaxed_in": "r²SCAN+U (U = 2.4 eV on Ni)", "starting_structure": "a calculated one from the Alexandria database"}, "ground_state": {"method": "r²SCAN+U", "program": "dft", "energy_above_hull_meV_per_atom": 81, "band_gap_eV": 3.57, "band_gap_with_spin_orbit_eV": 3.55, "magnetic_order": "antiferromagnetic"}, "notes_on_the_results": {"notes": ["With 2% less and more volume (steps of 0.02 in ln V), and the shape and atoms relaxed, in the same magnetic order, the pressure changes by +0.67 and −0.61 GPa, which is a bulk modulus of 32.1 GPa. Each 1% of volume changes a by 0.29%, b by 0.13% and c by 0.58%, and the angles too.", "The r²SCAN+U gap changes by −55 meV when squeezed and by +50 meV when stretched, so dE/d ln V is 2.60 eV and dE/dP is −81.2 meV per GPa.", "The least direct gap changes by −59 meV when squeezed and by +54 meV when stretched, so its dE/d ln V is 2.83 eV and its dE/dP is −88.2 meV per GPa.", "The integral of the spin density's size, which is 0.22 μB per atom, changes by −0.01% when squeezed and by 0.00% when stretched, so d ln m/d ln V is 0.00.", "In this method a strain lowers the structure's energy, so it is mechanically unstable, and these results are for it with its symmetry kept."]}, "run_times": {"this_property": ["r²SCAN+U relaxation in a fixed cell, 9 runs (18 atoms, 144 k-points, spin-polarised): from 53 s (3 steps) to 2.7 min (5 steps) on 16 vCPUs, summing to 14 min.", "r²SCAN+U single point with band energies, 3 runs (18 atoms, 144 k-points, bands at 63 k-points, spin-polarised): 42 to 49 s each on 16 vCPUs (AMD EPYC), summing to 2.2 min.", "Together these used 4.3 vCPU-hours."]}}